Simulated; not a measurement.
{"formula": "C6H9BrN4O", "space_group": "P-1", "property": "effective masses", "method": {"name": "r²SCAN+rVV10 without spin–orbit coupling or phonons, as the bare bands' conductivity masses, averaged over each edge's carriers at 300 K", "program": "The DFT code and BoltzTraP2 26.3.1"}, "notes": ["A carrier's mass is the harmonic mean over directions.", "The distance to the next band is the least at one k-point, among the states within 0.1 eV of the edge.", "Values are capped at 50 mₑ. A heavier mass is only rough, and the interpolation's noise can make it far too light.", "Coordinates of k are in the reciprocal axes of the conventional cell.", "The remaining notes are on the crystal's structure and ground state.", "In a crystal of molecules, the gap in r²SCAN+rVV10 was typically 35 to 45% narrower than by G₀W₀ in our tests."], "caution": "Some of these results are doubtful; see the notes after them.", "values": {"electron_mass_mₑ": 2.9, "electron_masses_by_direction_mₑ": {"at 3° from b": 1.6, "at 10° from a": 2.7, "normal to the ab plane": "over 50"}, "electron_density_of_states_mass_mₑ": 4.3, "effective_density_of_conduction_states_at_300_K_per_cm3": 2.2e+20, "conduction_bottom_at": "zone-boundary point k = (0, 0.5, −0.5)", "distance_to_the_next_conduction_band_eV": 0.19, "hole_mass_mₑ": 4.5, "hole_masses_by_direction_mₑ": {"along a": 1.6, "at 14° from b": "over 50", "at 12° from the normal to the ab plane": "over 50"}, "hole_density_of_states_mass_mₑ": 9.0, "effective_density_of_valence_states_at_300_K_per_cm3": 6.8e+20, "valence_top_at": "Γ", "distance_to_the_next_valence_band_eV": 0.39}, "structure": {"cell": {"a": 6.903, "b": 8.497, "c": 8.927, "alpha": 112.14, "beta": 111.05, "gamma": 97.1}, "sites": [["C", "2i", 0.2305, 0.2799, 0.4116], ["C", "2i", 0.2318, 0.5814, 0.287], ["C", "2i", 0.2455, 0.5971, 0.4522], ["C", "2i", 0.2474, 0.4594, 0.5098], ["C", "2i", 0.2564, 0.774, 0.5478], ["C", "2i", 0.2663, 0.4748, 0.6753], ["H", "2i", 0.2137, 0.2117, 0.2759], ["H", "2i", 0.24, 0.7776, 0.1898], ["H", "2i", 0.2231, 0.4687, 0.1723], ["H", "2i", 0.2288, 0.9064, 0.0078], ["H", "2i", 0.2433, 0.9882, 0.4688], ["H", "2i", 0.2637, 0.8458, 0.6796], ["H", "2i", 0.2606, 0.2743, 0.7641], ["H", "2i", 0.2778, 0.5855, 0.7923], ["H", "2i", 0.4297, 0.8382, 0.0504], ["O", "2i", 0.2796, 0.8139, 0.0355], ["N", "2i", 0.2338, 0.7388, 0.2871], ["N", "2i", 0.2393, 0.193, 0.5096], ["N", "2i", 0.2498, 0.8557, 0.4449], ["N", "2i", 0.2624, 0.3144, 0.6695], ["Br", "2i", 0.2325, 0.1493, 0.944]], "relaxed_in": "r²SCAN+rVV10", "starting_structure": "a measured one from the Crystallography Open Database"}, "ground_state": {"method": "r²SCAN+rVV10", "program": "dft", "energy_above_hull_meV_per_atom": 219, "magnetic_order": "none"}, "notes_on_the_results": {"notes": ["Electrons, whose edge lies at the zone-boundary point k = (0, 0.5, −0.5): 1.56 mₑ at 3° from b, 2.70 at 10° from a and 110 normal to the ab plane, with a harmonic mean of 2.94. Their density-of-states mass, with all bands and valleys, is 4.28 mₑ. At the edge's own wavevector, the next band lies 0.27 eV higher. Among the states within 0.1 eV of the edge, that vertical distance falls to about 0.19 eV.", "Holes, whose edge lies at Γ: 1.55 mₑ along a, 61 at 14° from b and 210 at 12° from the normal to the ab plane, with a harmonic mean of 4.50. Their density-of-states mass, with all bands and valleys, is 8.99 mₑ. At the edge's own wavevector, the next band lies 0.52 eV lower. Among the states within 0.1 eV of the edge, that vertical distance falls to about 0.39 eV.", "The remaining notes are on the crystal's structure and ground state.", "Its volume ends 6% smaller than in the measured structure from which it began. The calculation leaves out thermal and zero-point expansion."], "on_the_method": {"known_error": "We have no test on crystals of molecules or on bands as narrow as its holes', whose masses depend strongly on the functional, and whose real carriers often hop as small polarons."}}, "run_times": {"this_property": ["r²SCAN+rVV10 single point with band energies, 6 runs (42 atoms, 36 k-points): from 8 s (bands at 1 k-point) to 55 s (bands at 320 k-points) on 16 vCPUs, summing to 2.1 min.", "BoltzTraP2, band interpolation and Boltzmann transport (42 atoms, 4 bands, 374 irreducible k-points): 5 s on 4 vCPUs (AMD EPYC).", "Together these used 34 vCPU-minutes."]}}